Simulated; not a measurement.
{"material": "amorphous Y₀.₇Ta₀.₃O₁.₃₁N₀.₃₃ on monolayer MoS₂", "family": "amorphous insulators on monolayer channels", "design": {"channel": "MoS2", "host": "Y", "guest": "Ta", "share": 0.3, "nitrogen": 0.2}, "what": "one periodic stack of amorphous Y₀.₇Ta₀.₃O₁.₃₁N₀.₃₃ and monolayer MoS₂, with two interfaces", "formula": "Mo12Ta12Y28H8N14O55S24", "method": "A stack is periodic, with one perfect trigonal prismatic sheet of 12 formula units between the two faces of a film of the insulator. The film was melted and quenched alone by the learned potential PET-MAD, with every mass set to 25 u, and four hydrogens on each face, which extra anions balance (two H₂O in an oxide). Restraints kept it within 21 Å, the anions apart, and each hydrogen on an anion near its face. That potential, with D3's dispersion, laid the sheet on the film and set the stack's height. Then r²SCAN+rVV10 relaxed its atoms for up to about eight steps at Γ, and r²SCAN at one other k-point lined up the sheet and the film's middle by the potentials at their atoms. The insulator's edges are medians over 6 cells of the glass alone, which PET-MAD quenched and r²SCAN relaxed. They are from PBE0 with 1/ε∞ of exact exchange, in one snapshot of PET-MAD's zero-point and 300 K vibrations. The sheet is cut from the 2H crystal, as r²SCAN+rVV10 relaxes that. Its edges are the free sheet's in HSE06, each moved as spin–orbit coupling moves r²SCAN's. The code is our DFT code, but for the crystal, the spin–orbit shifts and the glass's ε∞, which are VASP's.", "check_against_measurements": {"summary": "This method failed its check, against 20 barriers for holes by photoemission on MoS₂ and WS₂ of one or more layers. A change of insulator was 1.31 eV off (root mean square), where 0.5 was allowed and predicting no change gives 1.28. The values were 1.0 eV off, and the worst, one each of TiO₂ and ZnO, 2.5 eV. Three changes of channel on silica were 0.95 eV off, against 0.57. Six conduction edges by internal photoemission were from 0.4 eV too low to 1.4 eV too high. These figures are from before hydrogen was tethered to the anions in the melt. The channel's gap, which the barrier for electrons subtracts, is unchecked, as are the density, the permittivity and the bonds.", "properties": {}}, "caveats": ["The barriers rest on the dipoles of the film's faces, which the potential and the assumed amount of hydrogen set, and the standard errors leave that out. The potential feels no long-range field, and nothing keeps a film unpolarised. So a stack's barriers are for the film's middle, between faces whose own can differ by 2 eV. An insulator that is grown on a sheet may meet it quite differently, and its screening of the sheet's gap isn't included.", "A stack has a gap if r²SCAN gives it over 0.3 eV at its one k-point. The others are averaged in, and the mean is unsound if they are the majority.", "By our own rule, a cell is partly crystallised if its cations' strongest Bragg peak is over half a perfect crystal's. Glassy ones have 0.15 to 0.4 of it, and some lie between.", "The hybrid's gaps of these glasses can miss those of real films by about 2 eV either way. Silica's is 9.9 eV against a measured 8.9 (Afanas'ev and Stesmans, 2000).", "The quick quench leaves defects in some films, such as molecules of water, or silicon with under four anions."], "this_stack": {"electron_barrier_ev": 3.021, "hole_barrier_ev": -0.186, "r2scan_gap_at_one_k_point_ev": 1.015}, "mean_of_all_stacks": {"electron_barrier_ev": 3.009, "hole_barrier_ev": -0.177, "percent_with_a_gap": 86.667}, "partly_crystallised": false, "strongest_bragg_peak_of_the_cations": 0.358, "closest_pair_across_without_hydrogen": {"atoms": "S–O", "angstrom": 2.85}, "hydrogens_on_no_anion": 0, "oxygens_with_two_or_more_hydrogens": 0, "quench_ps": 14.7, "structure_from_learned_potential": {"lattice_angstrom": [[11.0, 0.0, 0.0], [-5.5, 9.526, 0.0], [0.0, 0.0, 23.603]], "sites_fractional": [["Mo", 0.1232, 0.6359, 0.0581], ["S", 0.7877, 0.2982, 0.9934], ["S", 0.7911, 0.2999, 0.1256], ["Mo", 0.2897, 0.9664, 0.0594], ["S", 0.9558, 0.6331, 0.9927], ["S", 0.9588, 0.6346, 0.1248], ["Mo", 0.1211, 0.1307, 0.0584], ["S", 0.7888, 0.7981, 0.9934], ["S", 0.7897, 0.7983, 0.1252], ["Mo", 0.2895, 0.467, 0.0572], ["S", 0.9516, 0.1284, 0.9938], ["S", 0.9534, 0.1299, 0.1235], ["Mo", 0.4559, 0.8005, 0.0591], ["S", 0.1211, 0.4673, 0.992], ["S", 0.1239, 0.4692, 0.1226], ["Mo", 0.4587, 0.2993, 0.0595], ["S", 0.1233, 0.9658, 0.9927], ["S", 0.1223, 0.9665, 0.1248], ["Mo", 0.6229, 0.6327, 0.0592], ["S", 0.2925, 0.299, 0.9938], ["S", 0.2893, 0.3003, 0.123], ["Mo", 0.7864, 0.9629, 0.0594], ["S", 0.4572, 0.6345, 0.9929], ["S", 0.453, 0.631, 0.1232], ["Mo", 0.6228, 0.1321, 0.06], ["S", 0.2905, 0.8017, 0.9929], ["S", 0.2889, 0.8001, 0.1253], ["Mo", 0.7911, 0.4669, 0.0596], ["S", 0.4575, 0.1324, 0.9939], ["S", 0.4558, 0.1321, 0.1262], ["Mo", 0.9564, 0.7991, 0.0589], ["S", 0.6244, 0.4663, 0.9934], ["S", 0.6241, 0.4676, 0.1258], ["Mo", 0.9545, 0.2981, 0.0585], ["S", 0.6222, 0.9665, 0.9934], ["S", 0.6223, 0.9654, 0.1256], ["O", 0.7817, 0.7385, 0.3176], ["O", 0.8684, 0.9417, 0.6251], ["Y", 0.7101, 0.3107, 0.3715], ["O", 0.8775, 0.1818, 0.6734], ["Y", 0.2538, 0.8339, 0.2851], ["Ta", 0.3463, 0.2529, 0.6271], ["O", 0.3509, 0.5583, 0.5118], ["Y", 0.3417, 0.7213, 0.7763], ["Y", 0.7244, 0.2461, 0.6433], ["N", 0.5806, 0.8052, 0.7628], ["Y", 0.8287, 0.1663, 0.4674], ["Y", 0.2898, 0.5143, 0.25], ["Y", 0.9732, 0.1669, 0.5874], ["O", 0.0992, 0.257, 0.891], ["Ta", 0.1588, 0.5096, 0.522], ["Y", 0.0213, 0.2341, 0.324], ["O", 0.7086, 0.587, 0.6108], ["N", 0.416, 0.9139, 0.4727], ["O", 0.502, 0.7406, 0.6143], ["O", 0.8805, 0.328, 0.3135], ["Y", 0.0139, 0.0936, 0.8266], ["Y", 0.3448, 0.1298, 0.7728], ["O", 0.973, 0.1663, 0.409], ["Y", 0.3448, 0.5399, 0.4119], ["Ta", 0.9722, 0.9084, 0.322], ["O", 0.2565, 0.4204, 0.3317], ["N", 0.1051, 0.291, 0.2297], ["Y", 0.6454, 0.5484, 0.2667], ["N", 0.6372, 0.5876, 0.741], ["O", 0.875, 0.9173, 0.7485], ["Y", 0.7192, 0.4349, 0.8053], ["O", 0.1993, 0.2192, 0.7721], ["O", 0.7497, 0.12, 0.5595], ["O", 0.541, 0.2853, 0.6205], ["N", 0.5829, 0.6258, 0.8577], ["Y", 0.7379, 0.6384, 0.4062], ["N", 0.4163, 0.4533, 0.6274], ["O", 0.1427, 0.1822, 0.6492], ["O", 0.8654, 0.4362, 0.6003], ["Y", 0.5551, 0.6096, 0.5552], ["O", 0.8186, 0.5182, 0.2448], ["Ta", 0.3769, 0.9367, 0.6774], ["O", 0.9805, 0.2606, 0.7926], ["Y", 0.3626, 0.2687, 0.3434], ["Ta", 0.4205, 0.2919, 0.4836], ["O", 0.1393, 0.9088, 0.4959], ["O", 0.164, 0.5597, 0.4412], ["O", 0.5338, 0.2049, 0.5059], ["O", 0.8066, 0.3522, 0.4539], ["O", 0.8616, 0.414, 0.853], ["Ta", 0.7078, 0.7597, 0.7916], ["O", 0.135, 0.0993, 0.3384], ["O", 0.0993, 0.6412, 0.5347], ["Y", 0.0615, 0.4304, 0.856], ["Ta", 0.4414, 0.9907, 0.3924], ["O", 0.0289, 0.7469, 0.7195], ["Y", 0.0719, 0.7073, 0.4398], ["N", 0.3103, 0.324, 0.4295], ["Y", 0.106, 0.0864, 0.4425], ["O", 0.6805, 0.8139, 0.5214], ["Ta", 0.3317, 0.5884, 0.6488], ["Ta", 0.041, 0.7649, 0.7974], ["Y", 0.9008, 0.8359, 0.5435], ["Y", 0.0924, 0.3001, 0.716], ["Y", 0.0364, 0.9397, 0.6762], ["O", 0.5731, 0.0113, 0.6572], ["N", 0.2792, 0.7324, 0.6771], ["O", 0.3719, 0.9508, 0.5841], ["O", 0.291, 0.5413, 0.8326], ["O", 0.9613, 0.8649, 0.4009], ["N", 0.5297, 0.681, 0.2551], ["O", 0.7237, 0.3958, 0.7099], ["O", 0.493, 0.308, 0.8227], ["Y", 0.6361, 0.8402, 0.3241], ["Y", 0.0488, 0.6338, 0.6278], ["O", 0.2952, 0.5109, 0.7236], ["O", 0.0255, 0.3213, 0.5152], ["O", 0.5648, 0.6898, 0.392], ["N", 0.1516, 0.6122, 0.2722], ["O", 0.1358, 0.6742, 0.8208], ["O", 0.3422, 0.1098, 0.435], ["Ta", 0.954, 0.5242, 0.2953], ["O", 0.4595, 0.8851, 0.3301], ["O", 0.6475, 0.0847, 0.4027], ["O", 0.8708, 0.0024, 0.3006], ["N", 0.9127, 0.5793, 0.3649], ["O", 0.9674, 0.0464, 0.5138], ["Y", 0.7528, 0.4363, 0.5255], ["O", 0.4316, 0.3168, 0.7112], ["O", 0.8156, 0.9052, 0.8582], ["Y", 0.7248, 0.9467, 0.6875], ["O", 0.419, 0.3663, 0.2529], ["N", 0.1606, 0.4817, 0.6102], ["O", 0.2821, 0.0518, 0.6742], ["O", 0.2373, 0.8612, 0.3752], ["Ta", 0.3352, 0.0058, 0.5138], ["O", 0.8602, 0.6513, 0.4859], ["O", 0.8547, 0.6744, 0.8204], ["O", 0.6006, 0.4409, 0.3528], ["O", 0.0283, 0.8121, 0.6085], ["N", 0.3915, 0.9528, 0.756], ["O", 0.5815, 0.478, 0.4885], ["O", 0.48, 0.1485, 0.3427], ["N", 0.2975, 0.1949, 0.5463], ["O", 0.1299, 0.9577, 0.8139], ["Ta", 0.6123, 0.4719, 0.6767], ["Y", 0.5599, 0.9155, 0.5522], ["Y", 0.4069, 0.4451, 0.7926], ["O", 0.0695, 0.8584, 0.2717], ["H", 0.1225, 0.2143, 0.215], ["H", 0.3963, 0.3097, 0.2191], ["H", 0.5619, 0.7394, 0.2187], ["H", 0.024, 0.2818, 0.206], ["H", 0.7827, 0.8714, 0.8959], ["H", 0.6321, 0.601, 0.8882], ["H", 0.1706, 0.2749, 0.9187], ["H", 0.5115, 0.6432, 0.8782]]}, "structure_after_r2scan": {"lattice_angstrom": [[11.0, 0.0, 0.0], [-5.5, 9.526, 0.0], [0.0, 0.0, 23.603]], "sites_fractional": [["Mo", 0.0988, 0.6179, 0.0557], ["S", 0.7647, 0.2823, 0.9904], ["S", 0.7666, 0.2835, 0.1234], ["Mo", 0.2658, 0.9504, 0.0567], ["S", 0.9317, 0.6168, 0.9897], ["S", 0.9345, 0.6171, 0.1229], ["Mo", 0.098, 0.1152, 0.0566], ["S", 0.7644, 0.7818, 0.9919], ["S", 0.7654, 0.781, 0.1239], ["Mo", 0.2644, 0.4487, 0.0559], ["S", 0.9283, 0.1124, 0.9915], ["S", 0.9311, 0.1151, 0.1228], ["Mo", 0.4311, 0.7826, 0.0571], ["S", 0.0972, 0.4498, 0.9897], ["S", 0.0987, 0.4516, 0.1216], ["Mo", 0.4346, 0.2831, 0.0569], ["S", 0.0984, 0.9492, 0.9902], ["S", 0.0988, 0.9497, 0.1231], ["Mo", 0.5979, 0.6149, 0.0575], ["S", 0.2681, 0.2818, 0.9914], ["S", 0.2666, 0.2828, 0.1219], ["Mo", 0.7637, 0.9478, 0.058], ["S", 0.4323, 0.6165, 0.9908], ["S", 0.4282, 0.6133, 0.1228], ["Mo", 0.5994, 0.1162, 0.0574], ["S", 0.2668, 0.7848, 0.9901], ["S", 0.2643, 0.7834, 0.1232], ["Mo", 0.7676, 0.4503, 0.0569], ["S", 0.4338, 0.1165, 0.9907], ["S", 0.4323, 0.116, 0.1235], ["Mo", 0.9326, 0.7824, 0.057], ["S", 0.6007, 0.4502, 0.9908], ["S", 0.6012, 0.45, 0.1236], ["Mo", 0.931, 0.282, 0.0564], ["S", 0.5986, 0.949, 0.9911], ["S", 0.5972, 0.9486, 0.124], ["O", 0.7897, 0.7486, 0.3177], ["O", 0.8757, 0.9426, 0.6242], ["Y", 0.7196, 0.3174, 0.3715], ["O", 0.8842, 0.1817, 0.6728], ["Y", 0.258, 0.834, 0.2894], ["Ta", 0.3534, 0.2572, 0.6286], ["O", 0.3633, 0.5731, 0.5143], ["Y", 0.348, 0.7273, 0.7779], ["Y", 0.7327, 0.2486, 0.6444], ["N", 0.5826, 0.8014, 0.7614], ["Y", 0.8363, 0.1733, 0.4679], ["Y", 0.299, 0.5184, 0.2524], ["Y", 0.9786, 0.1673, 0.5871], ["O", 0.0852, 0.2533, 0.8928], ["Ta", 0.1678, 0.5145, 0.5235], ["Y", 0.031, 0.2427, 0.3259], ["O", 0.7157, 0.5848, 0.6123], ["N", 0.4281, 0.9225, 0.4731], ["O", 0.5211, 0.7502, 0.6189], ["O", 0.8874, 0.3333, 0.3121], ["Y", 0.0129, 0.0993, 0.8225], ["Y", 0.3489, 0.1346, 0.7748], ["O", 0.9797, 0.1709, 0.4093], ["Y", 0.3567, 0.5476, 0.4143], ["Ta", 0.9814, 0.9175, 0.3222], ["O", 0.2678, 0.4268, 0.3332], ["N", 0.1128, 0.2948, 0.2276], ["Y", 0.6538, 0.5557, 0.27], ["N", 0.6479, 0.5901, 0.7426], ["O", 0.8792, 0.9216, 0.7481], ["Y", 0.7232, 0.4394, 0.8074], ["O", 0.2057, 0.2292, 0.7736], ["O", 0.7553, 0.12, 0.5595], ["O", 0.5466, 0.2854, 0.624], ["N", 0.5907, 0.6315, 0.8586], ["Y", 0.749, 0.6491, 0.4072], ["N", 0.4219, 0.4574, 0.6298], ["O", 0.1486, 0.1844, 0.6497], ["O", 0.8736, 0.4382, 0.6011], ["Y", 0.5639, 0.6121, 0.5579], ["O", 0.8221, 0.5232, 0.2426], ["Ta", 0.3846, 0.9437, 0.6792], ["O", 0.9862, 0.2719, 0.7894], ["Y", 0.372, 0.2741, 0.3451], ["Ta", 0.4305, 0.2981, 0.4846], ["O", 0.1514, 0.9162, 0.4955], ["O", 0.1738, 0.5639, 0.4424], ["O", 0.5463, 0.2133, 0.5066], ["O", 0.8173, 0.3605, 0.4536], ["O", 0.8658, 0.4232, 0.8591], ["Ta", 0.7136, 0.7629, 0.7912], ["O", 0.1438, 0.1076, 0.3391], ["O", 0.1042, 0.6428, 0.5353], ["Y", 0.0637, 0.4351, 0.8537], ["Ta", 0.4519, 0.9998, 0.3931], ["O", 0.0327, 0.7497, 0.72], ["Y", 0.081, 0.7104, 0.4407], ["N", 0.3168, 0.3282, 0.4314], ["Y", 0.1157, 0.0924, 0.443], ["O", 0.6887, 0.8145, 0.5218], ["Ta", 0.3438, 0.5976, 0.6512], ["Ta", 0.0468, 0.7703, 0.7976], ["Y", 0.9113, 0.8406, 0.5432], ["Y", 0.1009, 0.3086, 0.7131], ["Y", 0.0429, 0.9434, 0.6761], ["O", 0.5803, 0.0176, 0.6599], ["N", 0.2887, 0.7401, 0.6779], ["O", 0.3807, 0.9564, 0.5851], ["O", 0.2971, 0.5453, 0.836], ["O", 0.9698, 0.8721, 0.4008], ["N", 0.5372, 0.6866, 0.2539], ["O", 0.7306, 0.3951, 0.713], ["O", 0.4975, 0.3143, 0.825], ["Y", 0.6458, 0.8501, 0.3238], ["Y", 0.0576, 0.6387, 0.6287], ["O", 0.3014, 0.5189, 0.7258], ["O", 0.0348, 0.3257, 0.5168], ["O", 0.5753, 0.6993, 0.3913], ["N", 0.1567, 0.6124, 0.2706], ["O", 0.1382, 0.6757, 0.8209], ["O", 0.3576, 0.1189, 0.4351], ["Ta", 0.959, 0.5282, 0.2929], ["O", 0.4663, 0.8904, 0.3307], ["O", 0.6582, 0.0924, 0.4019], ["O", 0.881, 0.0128, 0.3002], ["N", 0.9242, 0.5876, 0.3622], ["O", 0.9751, 0.0496, 0.5134], ["Y", 0.7631, 0.442, 0.5261], ["O", 0.4393, 0.3227, 0.7137], ["O", 0.8194, 0.9127, 0.8575], ["Y", 0.7249, 0.941, 0.6848], ["O", 0.4264, 0.3717, 0.2535], ["N", 0.1724, 0.4906, 0.6125], ["O", 0.2881, 0.0569, 0.6763], ["O", 0.2461, 0.8661, 0.3779], ["Ta", 0.3471, 0.0127, 0.515], ["O", 0.8704, 0.6567, 0.4856], ["O", 0.8619, 0.6805, 0.8219], ["O", 0.6097, 0.4482, 0.3549], ["O", 0.0392, 0.8178, 0.6086], ["N", 0.395, 0.957, 0.7583], ["O", 0.5906, 0.485, 0.4896], ["O", 0.4902, 0.1559, 0.342], ["N", 0.3087, 0.2024, 0.5478], ["O", 0.1317, 0.9635, 0.8136], ["Ta", 0.6208, 0.4724, 0.6787], ["Y", 0.5673, 0.915, 0.5514], ["Y", 0.4129, 0.4511, 0.7929], ["O", 0.0805, 0.868, 0.2723], ["H", 0.1203, 0.2086, 0.2178], ["H", 0.4044, 0.3109, 0.2211], ["H", 0.5663, 0.7461, 0.2177], ["H", 0.0219, 0.2769, 0.2089], ["H", 0.7817, 0.8794, 0.8946], ["H", 0.6437, 0.6134, 0.8896], ["H", 0.1749, 0.2855, 0.9108], ["H", 0.5141, 0.6434, 0.8775]]}, "definitions": "The barrier for holes is the channel's valence edge less the insulator's, and that for electrons is the insulator's conduction edge less the channel's. By our own rule, the glass's valence edge passes over one filled level for every 20 anions, which in oxides usually puts it 0.2 to 0.7 eV under the highest, and with nitrogen can put it further. Its conduction edge passes over up to as many empty levels that are spread over fewer than ten atoms.", "run_times": ["r²SCAN and HSE06 on the channel in our DFT code, 2 runs (3 to 12 atoms): 8 to 30 s each on 16 vCPUs (AMD EPYC, Intel Xeon).", "melt, quench and vibrations of the glass with PET-MAD, 6 runs (95 atoms): 1,697 to 2,143 s each on 4 vCPUs (AMD EPYC).", "r²SCAN relaxation of the glass in our DFT code, 6 runs (95 atoms): 144 to 539 s each on 16 vCPUs (AMD EPYC, Intel Xeon).", "levels of the glass in our DFT code, once with HSE06 and twice with dielectric-dependent PBE0, 6 runs (95 atoms): 181 to 455 s each on 16 vCPUs (AMD EPYC, Intel Xeon).", "melt and quench of the film with PET-MAD, 16 runs (117 atoms): 1,217 to 2,464 s each on 4 vCPUs (AMD EPYC).", "relaxation of the sheet on the film with PET-MAD and D3, 16 runs (153 atoms): 369 to 781 s each on 4 vCPUs (AMD EPYC).", "r²SCAN+rVV10 relaxation of the stack in our DFT code, 15 runs (153 atoms): 61 to 150 s each on 16 vCPUs (AMD EPYC, Intel Xeon).", "r²SCAN+rVV10 relaxation of the stack in our DFT code, with no result as it stopped with an error, 2 runs: 111 to 113 s each on 16 vCPUs (AMD EPYC)."]}